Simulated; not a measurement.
{"series": "Br on S in HfS₂", "what_changes": "the dopant's concentration, and with it the shape of its ordered array", "about": "These values are gathered from the members' own records, and the series may have further members that aren't given here. A pair of members is compared in the methods that have both. The methods disagree on it if two put it in opposite orders, each by more than any stated margin, and it's otherwise too close to tell if one is within that margin. Signs are counted likewise. A percentage is null where the mean size is within the margin. Agreement between methods doesn't show that they're right.", "quantities": [{"quantity": "free electrons for each dopant, with holes negative", "methods_and_checks": ["Plane-wave PAW calculations in VASP 6.6.1 (our patched build) of ordered supercells with the undoped lattice, on r²SCAN's structures (with rVV10 in a layered host), with no spin–orbit coupling. Our own script unfolds their bands onto the host's."], "members": [{"member": "1.04% of the S sites (3.1×10²⁰ cm⁻³)", "r²SCAN": 1.0, "TASK": 1.0, "LAK": 1.0}, {"member": "2.08% of the S sites (6.2×10²⁰ cm⁻³)", "HSE06": 1.0, "r²SCAN": 1.0, "TASK": 1.0, "LAK": 1.0}, {"member": "5.56% of the S sites (1.7×10²¹ cm⁻³)", "note": "In HSE06 it has a moment. ", "HSE06": 1.0, "r²SCAN": 1.0, "TASK": 1.0, "LAK": 1.0}], "agreement": {"margin": 0.15, "all methods": {"on_each_member's_sign": {"agree": 3, "disagree": 0}, "on_each_pair's_order": {"agree": 0, "disagree": 0, "too_close_to_tell": 3}}, "TASK against r²SCAN": {"on_each_member's_sign": {"agree": 3, "disagree": 0}, "on_each_pair's_order": {"agree": 0, "disagree": 0, "too_close_to_tell": 3}, "mean_difference": 0.0, "mean_absolute_difference_as_percent_of_the_mean_size": 0.0, "mean_absolute_difference_in_changes_between_members_as_percent_of_their_mean_size": null}, "LAK against r²SCAN": {"on_each_member's_sign": {"agree": 3, "disagree": 0}, "on_each_pair's_order": {"agree": 0, "disagree": 0, "too_close_to_tell": 3}, "mean_difference": 0.0, "mean_absolute_difference_as_percent_of_the_mean_size": 0.0, "mean_absolute_difference_in_changes_between_members_as_percent_of_their_mean_size": null}, "HSE06 against r²SCAN": {"on_each_member's_sign": {"agree": 2, "disagree": 0}, "on_each_pair's_order": {"agree": 0, "disagree": 0, "too_close_to_tell": 1}, "mean_difference": 0.0, "mean_absolute_difference_as_percent_of_the_mean_size": 0.0, "mean_absolute_difference_in_changes_between_members_as_percent_of_their_mean_size": null}}}, {"quantity": "the change in the gap between the host's band edges, at the undoped lattice, in eV", "methods_and_checks": ["Plane-wave PAW calculations in VASP 6.6.1 (our patched build) of ordered supercells with the undoped lattice, on r²SCAN's structures (with rVV10 in a layered host), with no spin–orbit coupling. Our own script unfolds their bands onto the host's. None of these functionals has the carriers' dynamical screening, which narrows a real doped crystal's gap, and only the hybrid has part of their exchange. The gap's narrowing by carriers missed our check: for Si in β-Ga₂O₃ and Zn in GaAs, HSE06 gave only about 12% of that inferred from measurements, and the meta-GGAs about 5%. For 11 isovalent dopants in tetrahedral hosts and In₂O₃, HSE06's change of gap, with the lattice free, always had the measured sign, and a median error of 0.02 eV, or 18% (15 to 34% in the meta-GGAs). It missed our check on the differences between one host's dopants. The array's shape matters. For 147 dopants in two shapes of cell, scaled to one concentration, r²SCAN's change of gap differed by a median of 0.012 eV (28% of it), and for one in ten by over 0.04 eV, or more than its own size. The edges are the host's own, at a point 0.17 Å⁻¹ from Γ and at L, and each is the mean of any states that the dopant splits, at one k-point of the cell. Its own states, a split-off one or another valley may lie further into the gap."], "members": [{"member": "1.04% of the S sites (3.1×10²⁰ cm⁻³)", "r²SCAN": -0.002, "TASK": -0.01, "LAK": -0.002}, {"member": "2.08% of the S sites (6.2×10²⁰ cm⁻³)", "HSE06": 0.007, "r²SCAN": 0.027, "TASK": 0.017, "LAK": 0.027}, {"member": "5.56% of the S sites (1.7×10²¹ cm⁻³)", "note": "In HSE06 it has a moment. ", "HSE06": 0.067, "r²SCAN": 0.102, "TASK": 0.08, "LAK": 0.101}], "agreement": {"margin": 0.01, "all methods": {"on_each_member's_sign": {"agree": 1, "disagree": 0, "too_close_to_tell": 2}, "on_each_pair's_order": {"agree": 3, "disagree": 0}}, "TASK against r²SCAN": {"on_each_member's_sign": {"agree": 2, "disagree": 0, "too_close_to_tell": 1}, "on_each_pair's_order": {"agree": 3, "disagree": 0}, "mean_difference": -0.0133, "mean_absolute_difference_as_percent_of_the_mean_size": 30.5, "mean_absolute_difference_in_changes_between_members_as_percent_of_their_mean_size": 13.5}, "LAK against r²SCAN": {"on_each_member's_sign": {"agree": 2, "disagree": 0, "too_close_to_tell": 1}, "on_each_pair's_order": {"agree": 3, "disagree": 0}, "mean_difference": -0.000333, "mean_absolute_difference_as_percent_of_the_mean_size": 0.8, "mean_absolute_difference_in_changes_between_members_as_percent_of_their_mean_size": 1.0}, "HSE06 against r²SCAN": {"on_each_member's_sign": {"agree": 1, "disagree": 0, "too_close_to_tell": 1}, "on_each_pair's_order": {"agree": 1, "disagree": 0}, "mean_difference": -0.0275, "mean_absolute_difference_as_percent_of_the_mean_size": 42.6, "mean_absolute_difference_in_changes_between_members_as_percent_of_their_mean_size": 20.0}}}, {"quantity": "the change in the gap once the lattice is free, in eV", "methods_and_checks": ["Plane-wave PAW calculations in VASP 6.6.1 (our patched build) of ordered supercells with the undoped lattice, on r²SCAN's structures (with rVV10 in a layered host), with no spin–orbit coupling. Our own script unfolds their bands onto the host's. None of these functionals has the carriers' dynamical screening, which narrows a real doped crystal's gap, and only the hybrid has part of their exchange. The gap's narrowing by carriers missed our check: for Si in β-Ga₂O₃ and Zn in GaAs, HSE06 gave only about 12% of that inferred from measurements, and the meta-GGAs about 5%. For 11 isovalent dopants in tetrahedral hosts and In₂O₃, HSE06's change of gap, with the lattice free, always had the measured sign, and a median error of 0.02 eV, or 18% (15 to 34% in the meta-GGAs). It missed our check on the differences between one host's dopants. The array's shape matters. For 147 dopants in two shapes of cell, scaled to one concentration, r²SCAN's change of gap differed by a median of 0.012 eV (28% of it), and for one in ten by over 0.04 eV, or more than its own size. The edges are the host's own, at a point 0.17 Å⁻¹ from Γ and at L, and each is the mean of any states that the dopant splits, at one k-point of the cell. Its own states, a split-off one or another valley may lie further into the gap. To that is added the undoped host's change of gap, in r²SCAN+rVV10, under the strain that would free the doped cell."], "members": [{"member": "1.04% of the S sites (3.1×10²⁰ cm⁻³)", "r²SCAN": 0.005, "TASK": -0.003, "LAK": 0.005}, {"member": "2.08% of the S sites (6.2×10²⁰ cm⁻³)", "HSE06": 0.022, "r²SCAN": 0.042, "TASK": 0.031, "LAK": 0.041}, {"member": "5.56% of the S sites (1.7×10²¹ cm⁻³)", "note": "In HSE06 it has a moment. ", "HSE06": 0.112, "r²SCAN": 0.147, "TASK": 0.125, "LAK": 0.146}], "agreement": {"margin": 0.01, "all methods": {"on_each_member's_sign": {"agree": 2, "disagree": 0, "too_close_to_tell": 1}, "on_each_pair's_order": {"agree": 3, "disagree": 0}}, "TASK against r²SCAN": {"on_each_member's_sign": {"agree": 2, "disagree": 0, "too_close_to_tell": 1}, "on_each_pair's_order": {"agree": 3, "disagree": 0}, "mean_difference": -0.0137, "mean_absolute_difference_as_percent_of_the_mean_size": 21.1, "mean_absolute_difference_in_changes_between_members_as_percent_of_their_mean_size": 9.9}, "LAK against r²SCAN": {"on_each_member's_sign": {"agree": 2, "disagree": 0, "too_close_to_tell": 1}, "on_each_pair's_order": {"agree": 3, "disagree": 0}, "mean_difference": -0.000667, "mean_absolute_difference_as_percent_of_the_mean_size": 1.0, "mean_absolute_difference_in_changes_between_members_as_percent_of_their_mean_size": 0.7}, "HSE06 against r²SCAN": {"on_each_member's_sign": {"agree": 2, "disagree": 0}, "on_each_pair's_order": {"agree": 1, "disagree": 0}, "mean_difference": -0.0275, "mean_absolute_difference_as_percent_of_the_mean_size": 29.1, "mean_absolute_difference_in_changes_between_members_as_percent_of_their_mean_size": 14.3}}}, {"quantity": "the electrons' optical mass, in free electron masses", "methods_and_checks": ["Plane-wave PAW calculations in VASP 6.6.1 (our patched build) of ordered supercells with the undoped lattice, on r²SCAN's structures (with rVV10 in a layered host), with no spin–orbit coupling. Our own script unfolds their bands onto the host's. The masses missed our check against measured plasma energies: for 10 pairs of host and dopant, HSE06's median error was 32%, and the meta-GGAs' 19 to 34%. In HSE06, Mo in In₂O₃ got no mass, and counts as a miss. P in Ge was within 1%, Sn in In₂O₃ about 10% too light, C in GaAs 45% too heavy, and Nb in SrTiO₃ 65% too light. Two labs' masses for Al in ZnO themselves differ by a factor of 1.8. Between two shapes of cell, for 120 donors and acceptors in r²SCAN, the dopant's effect on the Fermi level differed by a median of 0.006 eV (2% of its depth), and for one in ten by over 0.04 eV (9%). Its effect on the mass differed by under 4% of the mass for nine in ten."], "members": [{"member": "1.04% of the S sites (3.1×10²⁰ cm⁻³)", "r²SCAN": 0.685, "TASK": 0.701, "LAK": 0.718}, {"member": "2.08% of the S sites (6.2×10²⁰ cm⁻³)", "HSE06": 0.667, "r²SCAN": 0.721, "TASK": 0.731, "LAK": 0.754}, {"member": "5.56% of the S sites (1.7×10²¹ cm⁻³)", "note": "In HSE06 it has a moment. ", "HSE06": 0.704, "r²SCAN": 0.757, "TASK": 0.769, "LAK": 0.789}], "agreement": {"margin": 0.06, "all methods": {"on_each_member's_sign": {"agree": 3, "disagree": 0}, "on_each_pair's_order": {"agree": 1, "disagree": 0, "too_close_to_tell": 2}}, "TASK against r²SCAN": {"on_each_member's_sign": {"agree": 3, "disagree": 0}, "on_each_pair's_order": {"agree": 1, "disagree": 0, "too_close_to_tell": 2}, "mean_difference": 0.0127, "mean_absolute_difference_as_percent_of_the_mean_size": 1.8, "mean_absolute_difference_in_changes_between_members_as_percent_of_their_mean_size": null}, "LAK against r²SCAN": {"on_each_member's_sign": {"agree": 3, "disagree": 0}, "on_each_pair's_order": {"agree": 1, "disagree": 0, "too_close_to_tell": 2}, "mean_difference": 0.0327, "mean_absolute_difference_as_percent_of_the_mean_size": 4.5, "mean_absolute_difference_in_changes_between_members_as_percent_of_their_mean_size": null}, "HSE06 against r²SCAN": {"on_each_member's_sign": {"agree": 2, "disagree": 0}, "on_each_pair's_order": {"agree": 0, "disagree": 0, "too_close_to_tell": 1}, "mean_difference": -0.0535, "mean_absolute_difference_as_percent_of_the_mean_size": 7.2, "mean_absolute_difference_in_changes_between_members_as_percent_of_their_mean_size": null}}}, {"quantity": "the electrons' optical mass over that of the undoped host's rigid bands with as many, less one, in %", "methods_and_checks": ["Plane-wave PAW calculations in VASP 6.6.1 (our patched build) of ordered supercells with the undoped lattice, on r²SCAN's structures (with rVV10 in a layered host), with no spin–orbit coupling. Our own script unfolds their bands onto the host's. Between two shapes of cell, for 120 donors and acceptors in r²SCAN, the dopant's effect on the Fermi level differed by a median of 0.006 eV (2% of its depth), and for one in ten by over 0.04 eV (9%). Its effect on the mass differed by under 4% of the mass for nine in ten."], "members": [{"member": "1.04% of the S sites (3.1×10²⁰ cm⁻³)", "r²SCAN": 3.0, "TASK": 3.0, "LAK": 3.0}, {"member": "2.08% of the S sites (6.2×10²⁰ cm⁻³)", "HSE06": 1.0, "r²SCAN": 4.0, "TASK": 4.0, "LAK": 4.0}, {"member": "5.56% of the S sites (1.7×10²¹ cm⁻³)", "note": "In HSE06 it has a moment. ", "HSE06": 4.0, "r²SCAN": 5.0, "TASK": 5.0, "LAK": 5.0}], "agreement": {"margin": 8.0, "all methods": {"on_each_member's_sign": {"agree": 0, "disagree": 0, "too_close_to_tell": 3}, "on_each_pair's_order": {"agree": 0, "disagree": 0, "too_close_to_tell": 3}}, "TASK against r²SCAN": {"on_each_member's_sign": {"agree": 0, "disagree": 0, "too_close_to_tell": 3}, "on_each_pair's_order": {"agree": 0, "disagree": 0, "too_close_to_tell": 3}, "mean_difference": 0.0, "mean_absolute_difference_as_percent_of_the_mean_size": null, "mean_absolute_difference_in_changes_between_members_as_percent_of_their_mean_size": null}, "LAK against r²SCAN": {"on_each_member's_sign": {"agree": 0, "disagree": 0, "too_close_to_tell": 3}, "on_each_pair's_order": {"agree": 0, "disagree": 0, "too_close_to_tell": 3}, "mean_difference": 0.0, "mean_absolute_difference_as_percent_of_the_mean_size": null, "mean_absolute_difference_in_changes_between_members_as_percent_of_their_mean_size": null}, "HSE06 against r²SCAN": {"on_each_member's_sign": {"agree": 0, "disagree": 0, "too_close_to_tell": 2}, "on_each_pair's_order": {"agree": 0, "disagree": 0, "too_close_to_tell": 1}, "mean_difference": -2.0, "mean_absolute_difference_as_percent_of_the_mean_size": null, "mean_absolute_difference_in_changes_between_members_as_percent_of_their_mean_size": null}}}, {"quantity": "the lattice's mean linear strain over the dopants' density, in Å³", "methods_and_checks": ["r²SCAN+rVV10 in VASP 6.6.1 (our patched build): the stress of an ordered supercell, relaxed at the undoped lattice, over the host's stiffness. Against measured lattices, for 17 dopants in Si, Ge, diamond, GaAs, GaSb and two oxides, the median error in the strain over the dopants' density was 0.25 Å³, or 9%, with every sign right, which passed our check. In those oxides, Nb's in SrTiO₃ was 1% too large, and Sn's in In₂O₃ 37% too small. It has no layered host."], "members": [{"member": "1.04% of the S sites (3.1×10²⁰ cm⁻³)", "r²SCAN+rVV10": 1.52}, {"member": "2.08% of the S sites (6.2×10²⁰ cm⁻³)", "r²SCAN+rVV10": 1.6}, {"member": "5.56% of the S sites (1.7×10²¹ cm⁻³)", "note": "In HSE06 it has a moment. ", "r²SCAN+rVV10": 1.89}]}, {"quantity": "the strain across c over the dopants' density, in Å³", "methods_and_checks": ["r²SCAN+rVV10 in VASP 6.6.1 (our patched build): the stress of an ordered supercell, relaxed at the undoped lattice, over the host's stiffness. Against measured lattices, for 17 dopants in Si, Ge, diamond, GaAs, GaSb and two oxides, the median error in the strain over the dopants' density was 0.25 Å³, or 9%, with every sign right, which passed our check. In those oxides, Nb's in SrTiO₃ was 1% too large, and Sn's in In₂O₃ 37% too small. It has no layered host."], "members": [{"member": "1.04% of the S sites (3.1×10²⁰ cm⁻³)", "r²SCAN+rVV10": -0.89}, {"member": "2.08% of the S sites (6.2×10²⁰ cm⁻³)", "r²SCAN+rVV10": -0.74}, {"member": "5.56% of the S sites (1.7×10²¹ cm⁻³)", "note": "In HSE06 it has a moment. ", "r²SCAN+rVV10": -0.61}]}, {"quantity": "the strain along c over the dopants' density, in Å³", "methods_and_checks": ["r²SCAN+rVV10 in VASP 6.6.1 (our patched build): the stress of an ordered supercell, relaxed at the undoped lattice, over the host's stiffness. Against measured lattices, for 17 dopants in Si, Ge, diamond, GaAs, GaSb and two oxides, the median error in the strain over the dopants' density was 0.25 Å³, or 9%, with every sign right, which passed our check. In those oxides, Nb's in SrTiO₃ was 1% too large, and Sn's in In₂O₃ 37% too small. It has no layered host."], "members": [{"member": "1.04% of the S sites (3.1×10²⁰ cm⁻³)", "r²SCAN+rVV10": 6.34}, {"member": "2.08% of the S sites (6.2×10²⁰ cm⁻³)", "r²SCAN+rVV10": 6.29}, {"member": "5.56% of the S sites (1.7×10²¹ cm⁻³)", "note": "In HSE06 it has a moment. ", "r²SCAN+rVV10": 6.89}]}]}